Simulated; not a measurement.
{"formula": "Mg5Ir2Cu", "space_group": "Pbam", "property": "optical response and colour of a metal", "method": {"name": "r²SCAN", "program": "dft", "known_error": "In our tests on 21 metals, its reflectance near 633 nm missed the measured one by 4 percentage points in the median, but by 19 to 28 in copper, TiN and AuAl₂, and in an earlier test by 38 in VN."}, "notes": ["The spectrum is that of independent particles, without local fields or spin–orbit coupling. The free electrons' damping isn't calculated, but taken as 0.1 eV. The transitions between bands are smeared by 0.1 eV, and their lifetimes, which would smooth peaks and dips, are left out.", "A reflectance is a flat surface's at normal incidence, and the colour is that of its mirror reflection in daylight. They and ε are means over polarisations. The film is free-standing and has that mean ε, and the sunlight is AM1.5G. The sphere is far smaller than the wavelength, and a value for a range is a mean over photon energy.", "The lowest plasmon is taken as the first energy at which ε₁ rises through zero with an ε₂ under 2, or under 5 if that zero is sharp. The strongest peak of energy loss can lie far higher. Over 8 eV ε₁ often grazes zero, so the plasmon can be many eV wide, and another zero could have counted. Its energy hasn't been tested against measurement."], "values": {"unscreened_plasma_energy_of_free_electrons_eV": 3.78, "least_unscreened_plasma_energy_over_polarisations_eV": 3.42, "polarisation_of_plasmon_and_onset": "along c", "lowest_plasmon_eV": 14.93, "interband_onset_eV": null, "reflectance_percent": {"450 nm": 55, "550 nm": 58, "633 nm": 62, "650 nm": 63}, "permittivity_at_633_nm": {"ε1": -8.2, "ε2": 15}, "interband_ε2": {"0.5 eV": 141, "0.75 eV": 89, "1 eV": 49, "1.25 eV": 25, "1.5 eV": 18, "2 eV": 14, "3 eV": 10, "5 eV": 4.3}, "plasmonic_quality_−ε1/ε2_at_633_nm": 0.56, "colour_CIELAB": {"L*": 81, "a*": 3, "b*": 3, "C*": 4}, "sunlight_absorbed_by_an_opaque_piece_percent": 32, "daylight_through_a_10_nm_film_percent": 30, "width_of_hyperbolic_range_eV": 0.0, "absorption_of_a_small_sphere_in_water_um2_per_um3": {"400 to 700 nm": 20, "700 to 1350 nm": 4.2}, "mean_interband_ε2_from_800_to_2500_nm": 59}, "structure": {"cell": {"a": 5.528, "b": 10.801, "c": 4.281}, "sites": [["Mg", "2a", 0, 0, 0], ["Mg", "4g", 0.0973, 0.2637, 0], ["Mg", "4h", 0.1778, 0.6095, 0.5], ["Ir", "4h", 0.1742, 0.867, 0.5], ["Cu", "2c", 0, 0.5, 0]], "relaxed_in": "r²SCAN", "starting_structure": "a calculated one from the Alexandria database"}, "ground_state": {"method": "r²SCAN", "program": "dft", "energy_above_hull_meV_per_atom": 100, "magnetic_order": "none"}, "notes_on_the_results": {"notes": ["The free electrons' plasma energy is 3.78 eV (3.4 along a, 3.4 along b and 4.4 along c). The plasmon is given for light polarised along c, where the crystal conducts best. That polarisation's ε₁ first rises through zero at 7.87 eV, but with an ε₂ of 2.8 that is too damped to count as a plasmon. With such a loss a zero counts only if its width is under a fifth of its energy, and this one's width is more than that energy. The lowest zero that is sharp, or has little loss, is the plasmon at 14.93 eV.", "For light polarised along c, the ε₂ of the transitions between bands is already over 1 at 0.3 eV, the lowest energy that is looked at, so no onset is given. A clear window, in which it stays under 1 just above the plasmon, is looked for only where the plasmon lies under 5 eV.", "The absorption of a small sphere of it in water has no strong, clear peak between 0.5 and 5 eV, but rises to 121 μm² per μm³ by 5 eV. The sphere's plasmon needs ε₁ near −3.5 and a small ε₂.", "From 7.87 eV to 7.94 eV, ε₁ is negative for one polarisation and positive for another. But to count as hyperbolic it has to be larger in size than ε₂ in both, and no such range is 0.05 eV wide. Within that stretch it comes nearest at 7.92 eV, where ε is −0.30 + 2.8i along a, −0.54 + 3.1i along b and 0.01 + 2.8i along c."]}, "run_times": {"this_property": ["r²SCAN single point with independent-particle optics (16 atoms, 240 k-points, 120-point k-mesh for the optics, 203 bands, k·p interpolation between the k-points): 4.2 min on 4 vCPUs (Intel Xeon)."]}}